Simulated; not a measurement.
{"material": "amorphous Zn₄₀Sn₃₉Mg₂₁ oxide", "nominal_atomic_percent": {"Mg": 8.79, "O": 58.16, "Sn": 16.32, "Zn": 16.74}, "how_its_cells_were_made": "The learned potential PET-MAD-S 1.6 cooled 6 melts of about 102 atoms (starting temperature 3300 to 3800 K) at 72 to 220 K/ps, with its pressure corrected to DFT's, to 45% of their starting temperature, and then to 300 K in a few ps. VASP, in r²SCAN+rVV10 without spin, then relaxed each glass's atoms and volume at 0 K. Springs kept the hot anions from pairing. So fast a quench leaves more disorder than a real glass has, and the composition may really crystallise or unmix.", "cell": "Number 1 of 6. One cell's values scatter about the glass's.", "atoms_in_the_cell": {"Mg": 9, "O": 58, "Sn": 16, "Zn": 17}, "structure": {"method": "A learned potential's quench, last relaxed in r²SCAN+rVV10 by our DFT code.", "cubic_cell_side_angstrom": 10.6, "positions_angstrom": {"Mg": [[1.21, 3.64, 6.7], [3.42, 7.37, 9.61], [4.77, 6.47, 2.78], [6.41, 5.29, 0.76], [7.76, 9.77, 8.45], [9.84, 4.94, 1.98], [4.76, 2.26, 1.18], [8.82, 5.22, 4.96], [0.04, 7.69, 4.11]], "O": [[9.71, 3.64, 3.43], [9.59, 9.45, 9.06], [9.21, 6.46, 3.24], [10.44, 1.58, 6.7], [4.97, 5.32, 7.39], [1.9, 7.36, 4.86], [0.97, 8.64, 2.62], [0.1, 6.61, 8.58], [5.25, 6.7, 9.9], [3.56, 3.2, 10.39], [9.41, 9.29, 3.82], [0.89, 0.52, 0.85], [7.07, 4.28, 4.17], [8.51, 1.53, 4.46], [3.45, 0.01, 3.51], [7.98, 6.9, 9.96], [4.71, 2.91, 5.38], [3.95, 9.35, 9.02], [7.19, 8.21, 4.78], [9.24, 4.25, 9.04], [3.81, 0.51, 0.53], [0.59, 3.63, 0.69], [2.76, 7.39, 7.77], [3.17, 2.66, 2.51], [1.59, 5.4, 2.58], [10.46, 6.29, 0.64], [4.18, 5.6, 4.46], [7.97, 4.05, 1.32], [6.47, 4.42, 9.53], [6.1, 0.04, 7.82], [1.4, 3.56, 8.56], [2.01, 5.35, 6.36], [8.95, 1.65, 9.27], [6.04, 0.16, 5.21], [8.64, 9.84, 6.62], [4.13, 8.46, 5.87], [3.47, 7.73, 2.17], [4.72, 4.71, 1.84], [6.48, 7.01, 1.91], [1.79, 0.37, 8.58], [4.48, 2.03, 8.38], [6.7, 9.74, 10.25], [6.29, 1.71, 0.05], [2.38, 5.77, 10.56], [7.01, 9.91, 2.76], [5.99, 2.04, 2.77], [1.5, 8.31, 10.39], [6.86, 8.04, 7.72], [9.88, 3.91, 6.07], [7.11, 2.69, 6.98], [1.72, 3.04, 4.93], [3.54, 0.61, 6.3], [7.62, 5.63, 6.71], [0.69, 0.83, 3.56], [1.04, 9.15, 6.7], [8.96, 1.25, 1.69], [9.9, 6.89, 5.75], [9.1, 8.82, 1.23]], "Sn": [[2.66, 4.18, 1.28], [0.94, 7.12, 6.81], [10.44, 2.25, 4.7], [1.7, 7.17, 1.44], [6.72, 6.15, 8.47], [5.15, 0.34, 9.6], [7.94, 7.98, 2.85], [7.87, 2.81, 2.94], [3.77, 6.47, 6.22], [10.28, 10.25, 2.24], [7.95, 10.25, 4.83], [5.42, 1.52, 6.63], [9.8, 7.84, 10.09], [2.88, 9.64, 7.32], [9.03, 2.84, 7.6], [0.45, 4.91, 9.67]], "Zn": [[3.08, 1.66, 4.69], [4.71, 3.91, 8.96], [2.82, 8.78, 3.82], [7.73, 3.04, 10.17], [2.54, 2.08, 9.04], [2.2, 10.11, 10.31], [2.35, 0.93, 2.15], [8.27, 7.65, 6.39], [10.24, 1.91, 0.15], [6.31, 4.3, 6.02], [5.34, 0.18, 3.32], [7.4, 0.3, 1.03], [6.39, 7.98, 0.16], [5.09, 3.75, 3.63], [10.47, 10.45, 7.63], [2.18, 4.99, 4.37], [5.85, 9.04, 6.39]]}}, "density": {"method": "The volume that VASP's r²SCAN+rVV10 gave after the learned potential's quench.", "known_error": "It was 4% from the measured density (root mean square) in 45 oxide glasses and dense films.", "g_per_cm3": 5.8}, "thermal_conductivity": {"method": "Calculated by the harmonic theory of Allen and Feldman, in r²SCAN+rVV10 without spin, by our plane-wave PAW DFT code. That relaxed the cell's atoms again at its volume, to 0.003 eV/Å, and found its force constants by perturbation theory, at 500 eV and Γ. They were interpolated to 4×4×4 wavevectors, with the long-ranged forces of the Born charges. A mode's diffusivity sums its couplings to the others by the heat flux, and we gave that sum's delta function a Gaussian's standard deviation of 1.1 meV, which is four spacings of the lower half of the modes. The modes have Bose–Einstein statistics, and the structure is frozen at every temperature. Anharmonicity, the long free paths of sound waves, any electrons' heat and a film's interfaces are left out.", "known_error": "It usually reads low, and it failed its check on films. For about 55 bulk oxide glasses at room temperature, it gave a median 0.8 of the measured value, and 0.65 to 1.1 for eight in ten. About a quarter of those were measured as diffusivities, which we multiplied by our own heat capacities. For 19 oxide and nitride films the median was 0.8 too, but that range was 0.5 to 1.6, and it predicted the changes between one laboratory's films no better than assuming none. In–Zn and In–Ga–Zn oxides read 0.45 to 0.75, and no oxide of Hf or Zr could be checked. Other temperatures are nearly unchecked, and the cold values can be much lower still, as Si₃N₄'s was at 100 K.", "at_300_k_w_per_m_k": 0.846, "along_x_y_and_z_at_300_k_w_per_m_k": [0.81, 0.855, 0.874], "by_temperature_w_per_m_k": {"100 K": 0.434, "150 K": 0.596, "200 K": 0.711, "250 K": 0.791, "300 K": 0.846, "400 K": 0.914, "500 K": 0.95, "600 K": 0.971}}, "dielectric_response": {"method": "Perturbation theory in r²SCAN+rVV10 by our DFT code, on a shifted 2×2×2 mesh, with the ions' part from the harmonic modes at Γ. One soft mode can dominate that part in a cell.", "known_error": "These weren't themselves checked against measurements. In 356 oxide cells both constants were a median 2% above those of a method in VASP, whose static constant erred by about 25% against measured oxides. That one was 1.6 to 1.8 times too high for five of nine films with much La or Zr, and only 0.4 to 0.6 of the four highest measured constants, those of Nb₂O₅, SrTa₂O₆, LaLuO₃ and a bismuth borate.", "electronic_dielectric_constant": 3.98, "static_dielectric_constant": 13.5, "mean_born_charges_e": {"Mg": 2.11, "O": -2.04, "Sn": 3.9, "Zn": 2.18}}, "notes_on_the_results": {"remarks": ["1 of the 6 melts showed Bragg peaks at first, and ended amorphous only when cooled again, faster."]}, "run_times": ["r²SCAN+rVV10 relaxation, perturbation theory with a field and Allen–Feldman sums in our DFT code (100 atoms): 568 s on 16 vCPUs (AMD EPYC)."]}